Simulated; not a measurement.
{"formula": "PbTiO3", "space_group": "P2/c", "property": "infrared spectrum", "method": {"name": "r²SCAN, from the harmonic vibrations at Γ and the Born charges", "program": "dft", "known_error": "In our tests of r²SCAN on 200 measured infrared and Raman lines of 41 crystals, half of the frequencies were within 1.6% and nine in ten within 7%, soft ones worst, but no intensity was compared with a measurement."}, "notes": ["By symmetry, the optical modes are 5Ag + 7Bg, seen in Raman spectra alone; and 7Au + 8Bu, seen in infrared spectra alone.", "Only a few kinds of bond are examined in naming a mode's motion, so it may also stretch others.", "The lines are at their harmonic, transverse frequencies. Stability away from Γ wasn't calculated. Intensities are areas, averaged over directions and for a mole of the formula as it's written. A relative one has the largest as 100, and is null where symmetry forbids the line. Brackets give the direction of the field that is absorbed. Only the main shares of the kinetic energy are given.", "The values leave out spin–orbit coupling.", "The remaining notes are on the crystal's structure and ground state.", "In a wide-gap oxide of Ti, V, Nb, Ta, Mo or W, the gap in r²SCAN is typically 0 to 15% below the measured edge of absorption, by our tests.", "With spin–orbit coupling a gap in r²SCAN is usually too narrow, so it needn't be nearer the real one than the gap without."], "caution": "The crystal's structure or ground state is in some doubt; see the notes after the results.", "structure": {"cell": {"a": 5.68, "b": 5.169, "c": 6.022, "beta": 105.38}, "sites": [["Pb", "2e", 0, 0.2089, 0.25], ["Ti", "2f", 0.5, 0.706, 0.25], ["O", "2b", 0.5, 0.5, 0], ["O", "4g", 0.2293, 0.1032, 0.6521]], "relaxed_in": "r²SCAN", "starting_structure": "a calculated one from the Alexandria database"}, "values": {"infrared_active_lines": 15, "strongest_line_cm-1": 660, "its_intensity_km_per_mol": 2373, "total_intensity_km_per_mol": 6884, "highest_polar_longitudinal_frequency_cm-1": 915, "lines": [{"frequency_cm-1": 53, "symmetry": "Bu (⊥ b)", "relative_intensity": 0, "raman_active": false, "kinetic_energy": "O 63%, Ti 24%"}, {"frequency_cm-1": 63, "symmetry": "Bg", "relative_intensity": null, "raman_active": true, "kinetic_energy": "Pb 99%"}, {"frequency_cm-1": 73, "symmetry": "Bu (⊥ b)", "relative_intensity": 2, "raman_active": false, "kinetic_energy": "O 82%"}, {"frequency_cm-1": 83, "symmetry": "Bg", "relative_intensity": null, "raman_active": true, "kinetic_energy": "Pb 63%, O 27%"}, {"frequency_cm-1": 103, "symmetry": "Bg", "relative_intensity": null, "raman_active": true, "kinetic_energy": "O 63%, Pb 34%"}, {"frequency_cm-1": 108, "symmetry": "Ag", "relative_intensity": null, "raman_active": true, "kinetic_energy": "Pb 96%"}, {"frequency_cm-1": 141, "symmetry": "Bu (⊥ b)", "relative_intensity": 14, "raman_active": false, "kinetic_energy": "O 60%, Pb 26%"}, {"frequency_cm-1": 154, "symmetry": "Au (∥ b)", "relative_intensity": 1, "raman_active": false, "kinetic_energy": "O 59%, Ti 22%, Pb 19%"}, {"frequency_cm-1": 155, "symmetry": "Bu (⊥ b)", "relative_intensity": 4, "raman_active": false, "kinetic_energy": "O 76%"}, {"frequency_cm-1": 181, "symmetry": "Au (∥ b)", "relative_intensity": 3, "raman_active": false, "kinetic_energy": "O 78%"}, {"frequency_cm-1": 214, "symmetry": "Ag", "relative_intensity": null, "raman_active": true, "kinetic_energy": "O 93%"}, {"frequency_cm-1": 256, "symmetry": "Bg", "relative_intensity": null, "raman_active": true, "kinetic_energy": "O 69%, Ti 31%"}, {"frequency_cm-1": 260, "symmetry": "Bu (⊥ b)", "relative_intensity": 6, "raman_active": false, "kinetic_energy": "O 76%, Ti 24%"}, {"frequency_cm-1": 283, "symmetry": "Au (∥ b)", "relative_intensity": 3, "raman_active": false, "kinetic_energy": "O 85%"}, {"frequency_cm-1": 293, "symmetry": "Au (∥ b)", "relative_intensity": 0, "raman_active": false, "kinetic_energy": "O 93%"}, {"frequency_cm-1": 310, "symmetry": "Bg", "relative_intensity": null, "raman_active": true, "kinetic_energy": "O 63%, Ti 34%"}, {"frequency_cm-1": 329, "symmetry": "Ag", "relative_intensity": null, "raman_active": true, "kinetic_energy": "O 89%"}, {"frequency_cm-1": 362, "symmetry": "Bu (⊥ b)", "relative_intensity": 8, "raman_active": false, "kinetic_energy": "O 68%, Ti 29%"}, {"frequency_cm-1": 395, "symmetry": "Ag", "relative_intensity": null, "raman_active": true, "kinetic_energy": "Ti 69%, O 30%"}, {"frequency_cm-1": 396, "symmetry": "Au (∥ b)", "relative_intensity": 0, "raman_active": false, "kinetic_energy": "O 94%"}, {"frequency_cm-1": 488, "symmetry": "Bg", "relative_intensity": null, "raman_active": true, "kinetic_energy": "Ti 89%"}, {"frequency_cm-1": 660, "symmetry": "Bu (⊥ b)", "relative_intensity": 100, "raman_active": false, "kinetic_energy": "O 65%, Ti 34%", "motion": "stretches Ti–O"}, {"frequency_cm-1": 671, "symmetry": "Bu (⊥ b)", "relative_intensity": 70, "raman_active": false, "kinetic_energy": "O 78%, Ti 22%", "motion": "stretches Ti–O"}, {"frequency_cm-1": 674, "symmetry": "Au (∥ b)", "relative_intensity": 74, "raman_active": false, "kinetic_energy": "O 77%, Ti 23%", "motion": "stretches Ti–O"}, {"frequency_cm-1": 683, "symmetry": "Bg", "relative_intensity": null, "raman_active": true, "kinetic_energy": "O 67%, Ti 33%", "motion": "stretches Ti–O"}, {"frequency_cm-1": 810, "symmetry": "Ag", "relative_intensity": null, "raman_active": true, "kinetic_energy": "O 86%", "motion": "stretches Ti–O"}, {"frequency_cm-1": 895, "symmetry": "Au (∥ b)", "relative_intensity": 4, "raman_active": false, "kinetic_energy": "O 99%", "motion": "stretches Ti–O"}]}, "ground_state": {"method": "r²SCAN", "program": "dft", "energy_above_hull_meV_per_atom": 52, "magnetic_order": "none"}, "notes_on_the_results": {"notes": ["The Born charges, as means over directions and each element's atoms, are 3.18 for Pb, 4.60 for Ti and −2.59 for O. A line's dipole needn't follow from the mean Born charges, since their principal values run from −5.42 to −0.87 for O.", "The remaining notes are on the crystal's structure and ground state.", "The crystal's relaxation began in space group C2/c with 20 atoms in the primitive cell, and ended within 0.03 Å of the higher symmetry of space group P2/c.", "The crystal lies 52 meV per atom above another structure of this formula, a measured one (COD 2107521) in space group P4mm."]}, "run_times": {"this_property": ["r²SCAN DFPT Γ-point phonons, permittivity and Born charges with their ground state (10 atoms, 60 k-points, further k-points of its own for the field's response): 37 s on 16 vCPUs (Intel Xeon).", "r²SCAN DFPT Γ-point phonons with their ground state (10 atoms, 200 k-points): 44 s on 16 vCPUs (Intel Xeon).", "Together these used 22 vCPU-minutes."]}}